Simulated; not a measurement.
{"formula": "CuZnF4", "space_group": "C2/c", "property": "refractive index and optical absorption", "method": {"name": "r²SCAN by independent particles, moved to HSE06's gap, without excitons, local fields, phonons or spin–orbit coupling", "program": "dft", "known_error": "We have no test on magnets, and in our tests on 54 other crystals with direct gaps over 1.2 eV, it missed the refractive index measured below the gap by 3% on average."}, "notes": ["The onsets share the error of HSE06's gap. In our tests on 44 magnetic insulators of 3d metals, HSE06 missed the measured gap, mostly an edge of absorption, by 0.7 eV on average, and was usually too wide.", "The remaining notes are on the crystal's structure and ground state.", "r²SCAN can choose the wrong magnetic order, or give one to a crystal that really has none."], "caution": "Some of these results are doubtful; see the notes after them.", "structure": {"cell": {"a": 10.888, "b": 5.546, "c": 4.901, "beta": 112.82}, "sites": [["Cu", "4c", 0.25, 0.25, 0], ["Zn", "4e", 0, 0.1966, 0.25], ["F", "8f", 0.108, 0.1059, 0.6784], ["F", "8f", 0.1349, 0.3818, 0.1707]], "relaxed_in": "r²SCAN", "starting_structure": "a calculated one from the Alexandria database"}, "values": {"refractive_index_at_long_wavelengths": 1.53, "electronic_permittivity": 2.33, "refractive_index_at_589_nm": 1.54, "refractive_index_at_589_nm_by_polarisation": {"along b": 1.5, "perpendicular to the ab plane": 1.54, "along a": 1.56}, "birefringence_at_long_wavelengths": 0.057, "birefringence_at_589_nm": 0.062, "abbe_number": 69, "onset_of_direct_absorption_at_1_per_μm_eV": 5.42, "onset_above_band_gap_eV": 0.13, "onset_of_direct_absorption_at_10_per_μm_eV": 5.85, "direct_absorption_at_589_nm_per_μm": 0, "efficiency_of_an_ideal_solar_cell_0.5_μm_thick_by_direct_absorption_percent": 0.0}, "ground_state": {"method": "r²SCAN", "program": "dft", "energy_above_hull_meV_per_atom": 34, "magnetic_order": "antiferromagnetic"}, "notes_on_the_results": {"notes": ["Every transition is moved up by 3.30 eV, which makes the least direct gap 5.40 eV, as in HSE06. The band gap in HSE06 is 5.29 eV, and without phonons nothing is absorbed between the two.", "The transition across r²SCAN's least direct gap is forbidden or nearly so: its Kane energy 2|p|²/m is under 0.01 eV. No transition at that point up to 3.0 eV higher has a mean Kane energy of 1 eV.", "Some polarisation reaches 1 per μm at 5.41 eV, but from 5.60 to 5.76 eV none does, and only at 5.81 eV do they all. The first polarisation lies at 19° from c and the last at 10° from c, 10° apart. In between, the strongest absorption falls back to 0.00 per μm, at 5.67 eV.", "Up to 12 eV, the mean ε₂, smoothed, has peaks of 0.58 at 5.9 eV, 0.99 at 7.7 eV and 1.1 at 10.0 eV.", "The shift exceeds the gap that it corrects, so the strength of the absorption near the edge is uncertain. Where that absorption is strong, the index is uncertain too, even at long wavelengths. In a magnet one shift for all transitions is crude, and those within an ion's own shell, which colour many such crystals, are missing.", "A weaker band lies below the main absorption, and the onset at 1 per μm may be either's.", "The remaining notes are on the crystal's structure and ground state.", "Learned potentials relaxed some other structures of this formula and put them higher, and DFT didn't calculate them, so one may still be lower.", "Without a U, the gap in r²SCAN of a compound with moments on an open d shell can be several times too narrow."]}, "run_times": {"this_property": ["HSE06 single point with band energies (24 atoms, 30 k-points, bands at 9 k-points, spin-polarised): 71 s on 16 vCPUs (AMD EPYC).", "r²SCAN single point with independent-particle optics, 2 runs (24 atoms, 150 k-points, spin-polarised): 60 s (1 k-point for the optics, 33 empty bands) and 12 min (64 empty bands) on 16 vCPUs (AMD EPYC).", "Together these used 3.9 vCPU-hours."]}}